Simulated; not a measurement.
{"formula": "Ti5FeRu4", "space_group": "P4/mmm", "property": "Mössbauer parameters", "of": {"nucleus": "99Ru"}, "method": {"name": "r²SCAN", "program": "dft", "known_error": "In our tests its isomer shifts missed 11 measured ones by 0.06 mm/s on average, of a range of 1.9."}, "notes": ["The parameters are for atoms at rest. Velocities are for the γ ray of 89.4 keV. The coupling is eQVzz, for the excited level's tabulated quadrupole moment Q of +231 mb (Stone, IAEA, INDC(NDS)-0833, 2021). A site's number counts its element's sites in the structure's order.", "The hyperfine field rests on the calculated magnetic order, leaves out its orbital and dipolar parts, which can be as large, and isn't given as a value. In our tests on two oxides, with parallel spins, it was 0.9 and 2.9 times the measured one.", "The isomer shift is against Ru metal, from the density at the nucleus by a straight line that is fitted to the measured shifts of 11 sites. Four of those are complex ions, which we calculated in salts of our own choice. We haven't compared this nucleus's calculated couplings with measured ones.", "The gradients are those of the magnetic state, whose order, uneven filling of the orbitals or slight distortion can give a site a gradient or an asymmetry that the structure's symmetry forbids.", "The remaining notes are on the crystal's structure and ground state.", "r²SCAN puts the magnetic metals Cr, Fe and Co too low in energy beside many of their compounds, so one that has been made can seem unstable, most of all where that element is among its competing phases.", "r²SCAN can give a metal moments that are too large, or that the real one lacks, and can choose the wrong order."], "caution": "The crystal's structure or ground state is in some doubt; see the notes after the results.", "values": {"sites": {"Ru1": {"isomer_shift_mm_per_s": 0.04, "quadrupole_coupling_mm_per_s": 0.05, "Vzz_1e21_V_per_m2": 0.61, "asymmetry": 0, "Vzz_axis": "along c", "contact_hyperfine_field_T": null}, "Ru2": {"isomer_shift_mm_per_s": 0.05, "quadrupole_coupling_mm_per_s": 0.04, "Vzz_1e21_V_per_m2": 0.52, "asymmetry": 0, "Vzz_axis": "along c", "contact_hyperfine_field_T": null}}, "mean_isomer_shift_mm_per_s": 0.05}, "structure": {"cell": {"a": 3.052, "c": 15.207}, "sites": [["Ti", "1a", 0, 0, 0], ["Ti", "2g", 0, 0, 0.2027], ["Ti", "2g", 0, 0, 0.4048], ["Fe", "1d", 0.5, 0.5, 0.5], ["Ru", "2h", 0.5, 0.5, 0.101], ["Ru", "2h", 0.5, 0.5, 0.3029]], "relaxed_in": "r²SCAN", "starting_structure": "a calculated one from the Alexandria database"}, "ground_state": {"method": "r²SCAN", "program": "dft", "energy_above_hull_meV_per_atom": 4, "magnetic_order": "antiferromagnetic", "kind_of_order_is_decided_in_this_method": false}, "notes_on_the_results": {"notes": ["At Ru1 the calculation gives a contact hyperfine field of size 0.8 T.", "At Ru2, a coarser mesh of k-points changes the quadrupole coupling by 0.01 mm/s.", "At Ru2 the calculation gives a contact hyperfine field of size 3.8 T.", "By Löwdin's projections, Ru1's d orbitals hold 7.43 electrons, and dxy + dx²−y² − (dxz + dyz)/2 − dz² is 0.00, with z along the axis of Vzz; Ru2's d orbitals hold 7.44 electrons, and dxy + dx²−y² − (dxz + dyz)/2 − dz² is 0.00, with z along the axis of Vzz. These counts move charge from anions to cations, so they compare only between sites with like neighbours, and to about 0.03 electron. A positive imbalance makes Vzz more positive, but uneven p orbitals, which aren't counted, often outweigh it.", "The remaining notes are on the crystal's structure and ground state.", "The magnetic order is undecided, since the lowest states are too close to rank with confidence."]}, "run_times": {"this_property": ["r²SCAN single point with electric field gradients, 2 runs (20 atoms, spin-polarised): 2.0 min (324 k-points) and 2.9 min (900 k-points) on 16 vCPUs (AMD EPYC).", "r²SCAN single point (20 atoms, 338 k-points, spin-polarised): 2.8 min on 16 vCPUs (AMD EPYC).", "Together these used 2.0 vCPU-hours."]}}